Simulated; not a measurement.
{"formula": "Ti3Fe2Co", "space_group": "P4/mmm", "property": "magnetic moments under pressure", "method": {"name": "r²SCAN, from cells of slightly less and more volume with the shape and atoms relaxed, at 0 K", "program": "dft", "known_error": "In our tests of r²SCAN on three strongly magnetic metals, the net moment's fall with pressure was within 12% of the measured one in two of them, but three times too small in YFe₂, and in 29 crystals whose d ln m/d ln V was 1 or more, another meta-GGA found no magnetic order in half, and typically differed by a factor of two in the rest."}, "notes": ["The remaining notes are on the crystal's structure and ground state.", "r²SCAN puts the magnetic metals Cr, Fe and Co too low in energy beside many of their compounds, so one that has been made can seem unstable, most of all where that element is among its competing phases.", "r²SCAN can give a metal moments that are too large, or that the real one lacks, and can choose the wrong order."], "structure": {"cell": {"a": 2.968, "c": 8.956}, "sites": [["Ti", "1a", 0, 0, 0], ["Ti", "2g", 0, 0, 0.3301], ["Fe", "2h", 0.5, 0.5, 0.1677], ["Co", "1d", 0.5, 0.5, 0.5]], "relaxed_in": "r²SCAN", "starting_structure": "a calculated one from the Alexandria database"}, "values": {"log_moment_slope_with_log_volume": 5.49, "hydrostatic_bulk_modulus_GPa": 132}, "ground_state": {"method": "r²SCAN", "program": "dft", "energy_above_hull_meV_per_atom": 7, "magnetic_order": "ferrimagnetic"}, "notes_on_the_results": {"notes": ["With 2% less and more volume (steps of 0.02 in ln V), and the shape and atoms relaxed, in the same magnetic order, the pressure changes by +2.84 and −2.42 GPa, which is a bulk modulus of 132 GPa. Each 1% of volume changes a by 0.35% and c by 0.30%.", "The integral of the spin density's size, which is 1.10 μB per atom, changes by −10.68% when squeezed and by +11.27% when stretched, so d ln m/d ln V is 5.49. The net moment changes by −0.047 and +0.070 μB per formula unit."]}, "run_times": {"this_property": ["r²SCAN relaxation in a fixed cell, 5 runs (6 atoms, 1,152 k-points, spin-polarised, 3 steps): 16 to 20 s each on 16 vCPUs, summing to 88 s."]}}